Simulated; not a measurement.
{"formula": "Dy3Ga5O12", "space_group": "Ia-3d", "property": "the electronic and static permittivities, Born charges and optical vibrations at Γ", "method": {"name": "the dielectric response, starting from the crystal as relaxed in PBE", "program": "our DFT code", "run_in": "PBE", "as_run": ["Our DFT code calculated the response to a field and the vibrations at Γ by perturbation theory in PBE, for the relaxed crystal."], "by_quantity": ["birefringence: PBE, of the electrons alone, at long wavelengths; in size", "refractive index: PBE, of the electrons alone, at long wavelengths"], "in_general": "Perturbation theory gives the electronic permittivity and, except in most magnets, the Born charges. Where it can't take the ground state's functional, another stands in. Harmonic vibrations give the ions' part. Against measurements, r²SCAN's electronic permittivity was typically 5% off (HSE06's 2%), at worst 31% high or 66% low, and the top frequency 3%. Across 120 crystals, r²SCAN's static permittivity was typically 4% off below 20, and 21% above. Our DFT code gives the electrons' response and force constants. A repeat uses VASP. Our own scripts take slopes where runs give only forces or Berry phases, impose symmetry and sum rules, find the modes, and apply Gonze and Lee's formulas.", "caveats": ["Our PAW files hold the 4f electrons of Dy in the core, as those of a trivalent ion, so its 4f moments and levels are left out unless a method treats that shell by name."]}, "notes": ["Our DFT code calculated the response to a field and the vibrations at Γ by perturbation theory in PBE, for the relaxed crystal."], "structure": {"cell": {"a": 12.41}, "sites": [["Dy", "24c", 0.125, 0, 0.25], ["Ga", "16a", 0, 0, 0], ["Ga", "24d", 0.375, 0, 0.25], ["O", "96h", 0.0268, 0.0557, 0.6504]], "relaxed_in": "PBE", "starting_structure": "a measured one from the Crystallography Open Database"}, "values": {"electronic_permittivity": 4.19, "static_permittivity": 14.4, "refractive_index": 2.047, "birefringence": 0, "lowest_optical_vibration_at_Γ_in_cm⁻¹": 77, "highest_vibration_at_Γ_without_the_longitudinal_shift_in_cm⁻¹": 703, "highest_vibration_at_Γ_with_the_longitudinal_shift_in_cm⁻¹": 703}, "notes_on_the_results": {"notes": ["Electronic permittivity ε∞, with the ions held: 4.19. Well below the gap and above the vibrations, the mean gives a refractive index of 2.047.", "Born charges in e, as means over directions: Dy +3.83, Ga1 +3.36, Ga2 +2.79 (principal values +2.59, +2.59 and +3.17), O −2.21 (principal values −2.57, −2.09 and −1.99).", "Static permittivity, with the ions free and the cell held: 14.4. Of the 10.2 that the ions add to the mean, 3.85 comes from the vibration at 289 cm⁻¹ (kinetic energy 69% O and 22% Ga), 1.36 from that at 352 cm⁻¹ (69% O and 31% Ga) and 1.24 from that at 99 cm⁻¹ (54% Ga, 33% Dy and 13% O). The polar vibrations' mean frequency, weighted by what each adds and taken over inverse squares, is 201 cm⁻¹. That leaves out those under 99 cm⁻¹, which together add only 0.09.", "Optical vibrations at Γ, without the longitudinal shift, run from 77 to 703 cm⁻¹, and number 237. The lowest one's kinetic energy is 83% Dy and 12% Ga, and the highest one's 89% O and 10% Ga. With the field that a long polar wave brings, the polar vibrations reach 670 cm⁻¹ at most, so the highest frequency is still the 703 of one that isn't polar."]}, "run_times": {"this_calculation": ["Our DFT code, PBE DFPT Γ-point phonons, permittivity and Born charges with their ground state (80 atoms, 3×3×3 k-mesh, 4×4×4 k-mesh for the field's response in a reduced basis): 37 min on 32 vCPUs (AMD EPYC)."]}}